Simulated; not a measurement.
{"material": "amorphous SiO₂/largely crystalline HfO₂ with an oxide layer of 50% Dy and 50% Gd, at 3.6×10¹⁴ cations/cm²", "family": "thinner and thicker dipole layers between amorphous silica and largely crystalline hafnia", "design": {"dopant": "Dy", "codopant": "Gd", "share": 50, "cations": 4}, "added_cations_1e14_per_cm2": {"Dy": 1.81, "Gd": 1.81}, "method": "Learned potentials made this structure. NEP89 quenched the two films, and PET-MAD relaxed them, and then, with every mass set to 25 u, melted the middle of the stack at 5000 K, held it at 3200 K for 4.5 ps, cooled it to 1400 K in 9 ps and then to 100 K, and relaxed it. r²SCAN in VASP at 420 eV (PAW, Γ point, dipole correction) then relaxed it for up to 12 steps, towards 0.12 eV/Å. Atoms tagged 0 stayed where the potentials put them, and those tagged 2 moved as one body. A threshold shift is the vacuum step of a blank, which is the same stack with a layer of HfO₂, less this stack's. The learned potential is poor for open 4f shells, so it melted Y in place of Dy, and only the DFT relaxation tells the two apart. There Dy is trivalent, with its 4f electrons held in the core, so their levels are left out of the gap. The learned potential is poor for open 4f shells, so it melted Y in place of Gd, and only the DFT relaxation tells the two apart. There Gd is trivalent, with its 4f electrons held in the core, so their levels are left out of the gap. Our DFT code has no PAW file of Eu, Gd or Yb with 4f in the core, so VASP calculated these cells. The undoped ones are our DFT code's. The blank's layer has as many cations as this one. What HSE06 adds to the blank is taken from a blank with eight. No cell was tested for whether bonds still join the silica to the hafnia.", "check_against_measurements": "At this dose the method failed its check. With La, Al and Y, mean shifts from the blank were 0.165 V off, where predicting no shift gives 0.166, though the three came out in the measured order. From the stack with no layer, which wasn't the check's zero, they were 0.05 V off. The measured values were interpolated or scaled from other doses, and the other elements and quantities are unchecked at this one. Measured with Dy alone, in other stacks: about −0.25 V from a 1 nm cap, of which an unknown share reached the interface (Van Elshocht et al., Journal of Vacuum Science and Technology B 27, 209, 2009). Measured with Gd alone, in other stacks: about −0.35 V from a cap of unknown dose, though +0.11 V without the gate's silicon overlayer (Caraveo-Frescas et al., Applied Physics Letters, 2012).", "limits": "There is no silicon channel, gate metal or fixed charge, and the layer was put at the interface by hand. The potentials have no explicit long-range electrostatics. PET-MAD's energies favour large dipoles more than r²SCAN's do, so it probably exaggerates differences between layers. The slab's free faces can set its gap. The melt's height is fixed by an assumed volume for each oxide, which the added thickness mostly repeats.", "note": "This is one small glass. Its step scatters from glass to glass by 0.6 to 1.2 V, depending on the layer, so only the mean of many is a prediction. A state's shares are of its weight inside VASP's PAW spheres, and another division would give other shares.", "caution": "Some of these results are doubtful; see the notes after them.", "zero_of_the_shifts": "The blank only adds HfO₂ to HfO₂, which should shift nothing, yet its vacuum step lies 0.21 ± 0.05 V from that of the stack with no layer, for an unknown cause. So the zero of these shifts is unsure by about that much, and those from the blank were mostly more negative than the measured ones.", "threshold_shift_of_all_cells_V": {"mean": -0.305, "standard_error": 0.072, "cells": 127, "mean_from_the_stack_with_no_layer": -0.09}, "r2SCAN": {"vacuum_step_hafnia_less_silica_eV": -0.727, "slab_gap_eV": 4.154, "highest_filled_state_shares": {"Si": 0.0, "O": 0.94, "Hf": 0.06, "Gd": 0.0, "Dy": 0.0}, "lowest_empty_state_shares": {"Si": 0.0, "O": 0.15, "Hf": 0.82, "Gd": 0.01, "Dy": 0.02}, "threshold_shift_V": -0.619, "largest_force_left_eV_per_angstrom": 0.149, "dopants": {"Dy": {"effective_coordination_number": 5.09, "oxygen_bond_angstrom": 2.248, "share_of_its_oxygens_on_Si": 0.55, "share_of_its_oxygens_on_Hf": 0.82}, "Gd": {"effective_coordination_number": 4.72, "oxygen_bond_angstrom": 2.23, "share_of_its_oxygens_on_Si": 0.67, "share_of_its_oxygens_on_Hf": 0.67}}, "Si_O_Si_bridges": 41, "oxygens_on_one_Si": 14, "O_O_bonds": 0}, "structure_from_the_learned_potentials": {"cell_angstrom": [10.5, 10.5, 28.0], "elements": "Si O Si O O Si Si O Si O O O O Si O Si O O O O Si O Si O O Si Si Si O O O O Si O O Si O O O Si O O O Si O Si O O O O O O O Si Si O O O O O O O Si Si Si O Si O O Si O O Hf Hf Hf Hf Hf O O O Hf Hf O Hf Hf O O O O O O Hf O O O O O O Hf Hf O Hf O O O O O O Hf O O O Hf O Hf O Hf Hf O O O O O Hf O Hf O O O O O Hf Hf O Hf Hf O O O O O O O O Gd Dy O O O O O O Gd Dy", "tags": "1111001010010000000001011110000101010010101000101011001100011111111100112221222221112211211212121111121211121212221211212212121212211221211121221111111111", "positions_angstrom": [[6.757, 4.768, 9.165], [3.652, 10.441, 15.399], [0.622, 2.011, 11.197], [1.124, 8.811, 13.678], [0.617, 8.298, 5.854], [5.634, 7.336, 8.535], [4.219, 5.951, 10.418], [6.863, 6.361, 8.984], [7.656, 9.591, 13.867], [8.092, 10.269, 7.931], [0.619, 5.64, 5.99], [4.782, 7.453, 9.911], [3.835, 1.949, 5.364], [0.667, 4.243, 6.82], [4.625, 6.351, 7.709], [8.202, 0.136, 6.336], [4.425, 3.103, 7.606], [7.179, 9.641, 5.524], [0.771, 4.534, 8.418], [8.822, 2.155, 8.565], [4.677, 1.736, 8.444], [5.238, 4.735, 9.868], [8.435, 2.931, 7.198], [2.377, 10.095, 10.206], [6.282, 4.718, 12.786], [5.407, 4.176, 14.05], [3.293, 9.016, 16.045], [1.352, 7.004, 6.45], [7.817, 1.752, 6.213], [5.42, 7.312, 5.363], [9.778, 3.491, 6.498], [10.266, 9.534, 10.399], [3.579, 0.453, 6.007], [7.932, 2.756, 12.609], [2.006, 3.444, 6.387], [3.212, 0.809, 10.995], [9.753, 10.49, 5.856], [1.272, 7.04, 8.084], [5.162, 5.293, 15.23], [5.799, 8.831, 5.929], [3.926, 1.747, 9.871], [2.869, 7.014, 5.902], [3.629, 7.856, 14.909], [7.788, 0.97, 8.979], [6.238, 1.427, 8.768], [0.658, 9.84, 6.352], [7.664, 4.254, 10.421], [2.009, 0.063, 5.797], [0.31, 6.092, 10.475], [0.725, 9.852, 7.961], [8.008, 0.454, 10.472], [6.703, 8.349, 14.068], [3.978, 0.544, 7.585], [3.627, 3.347, 6.21], [0.017, 5.093, 11.714], [2.116, 1.777, 11.765], [5.976, 8.555, 7.522], [4.214, 4.76, 5.611], [7.401, 4.099, 7.721], [10.105, 6.891, 15.219], [8.548, 9.453, 12.506], [0.638, 1.411, 9.672], [7.666, 4.211, 12.041], [1.303, 5.85, 9.187], [9.224, 10.349, 11.36], [3.908, 6.153, 11.973], [0.909, 10.298, 9.499], [0.892, 5.546, 13.009], [4.566, 9.791, 5.446], [4.319, 6.324, 6.106], [10.061, 1.084, 12.013], [4.207, 0.317, 12.136], [7.064, 4.275, 21.106], [9.651, 2.521, 22.204], [4.401, 9.524, 22.197], [0.658, 2.213, 16.236], [9.654, 9.521, 22.202], [8.504, 0.775, 22.63], [5.655, 6.022, 20.621], [2.933, 6.024, 20.817], [1.817, 4.274, 21.108], [3.281, 4.288, 16.009], [4.591, 3.687, 17.474], [8.873, 2.394, 18.764], [9.65, 6.02, 22.204], [5.695, 4.277, 22.581], [8.127, 1.894, 16.71], [2.146, 4.163, 19.029], [0.445, 7.776, 22.57], [4.328, 8.626, 17.266], [6.736, 9.417, 16.806], [1.818, 7.775, 21.1], [1.587, 7.886, 19.013], [8.503, 4.274, 22.632], [1.756, 8.888, 16.596], [0.444, 4.27, 22.578], [9.014, 5.147, 12.453], [7.031, 7.96, 19.041], [1.469, 5.957, 18.396], [0.127, 8.809, 15.292], [6.161, 2.913, 14.817], [7.066, 7.769, 21.102], [10.119, 5.813, 17.874], [2.93, 2.526, 20.82], [4.519, 0.811, 18.43], [0.132, 0.242, 16.5], [7.621, 4.023, 18.825], [0.406, 2.516, 20.622], [3.39, 2.367, 18.572], [8.185, 6.02, 20.81], [2.735, 5.939, 16.886], [5.652, 2.532, 20.621], [7.068, 0.774, 21.102], [2.93, 9.525, 20.809], [0.756, 9.742, 18.432], [5.694, 0.776, 22.569], [8.423, 10.378, 17.183], [8.489, 6.899, 18.142], [8.504, 7.767, 22.63], [9.626, 0.48, 18.778], [8.18, 2.526, 20.816], [3.254, 7.778, 22.627], [9.508, 8.579, 17.55], [4.401, 2.526, 22.207], [1.23, 4.228, 15.534], [1.815, 0.774, 21.103], [2.614, 2.392, 16.66], [3.254, 0.773, 22.628], [10.343, 3.08, 17.735], [0.403, 9.525, 20.617], [5.695, 7.775, 22.573], [5.637, 9.71, 18.504], [8.174, 2.236, 14.51], [3.254, 4.278, 22.637], [4.403, 6.025, 22.206], [10.128, 5.037, 14.688], [5.653, 9.52, 20.614], [7.245, 6.263, 16.82], [6.904, 0.544, 13.998], [7.171, 0.63, 18.87], [0.41, 6.02, 20.623], [1.888, 0.815, 18.935], [0.444, 0.769, 22.576], [8.177, 9.522, 20.82], [5.767, 7.524, 15.753], [4.69, 1.128, 14.027], [3.921, 3.486, 14.015], [10.149, 2.435, 14.536], [8.352, 4.23, 15.168], [0.24, 3.571, 11.253], [2.779, 5.612, 9.728], [8.802, 9.791, 15.058], [2.492, 7.254, 13.147], [6.717, 4.106, 16.85]]}, "structure_after_r2SCAN": {"cell_angstrom": [10.5, 10.5, 28.0], "elements": "Si O Si O O Si Si O Si O O O O Si O Si O O O O Si O Si O O Si Si Si O O O O Si O O Si O O O Si O O O Si O Si O O O O O O O Si Si O O O O O O O Si Si Si O Si O O Si O O Hf Hf Hf Hf Hf O O O Hf Hf O Hf Hf O O O O O O Hf O O O O O O Hf Hf O Hf O O O O O O Hf O O O Hf O Hf O Hf Hf O O O O O Hf O Hf O O O O O Hf Hf O Hf Hf O O O O O O O O Gd Dy O O O O O O Gd Dy", "tags": "1111001010010000000001011110000101010010101000101011001100011111111100112221222221112211211212121111121211121212221211212212121212211221211121221111111111", "positions_angstrom": [[6.799, 4.763, 9.148], [3.994, 10.258, 15.321], [0.677, 1.963, 11.204], [1.389, 8.737, 13.61], [0.617, 8.298, 5.854], [5.634, 7.336, 8.535], [4.277, 5.868, 10.373], [6.863, 6.361, 8.984], [7.889, 9.455, 13.801], [8.092, 10.269, 7.931], [0.619, 5.64, 5.99], [4.792, 7.409, 9.919], [3.835, 1.949, 5.364], [0.667, 4.243, 6.82], [4.625, 6.351, 7.709], [8.202, 0.136, 6.336], [4.425, 3.103, 7.606], [7.179, 9.641, 5.524], [0.771, 4.534, 8.418], [8.822, 2.155, 8.565], [4.677, 1.736, 8.444], [5.282, 4.666, 9.806], [8.435, 2.931, 7.198], [2.45, 10.082, 10.17], [6.458, 4.642, 12.738], [5.662, 4.021, 14.0], [3.606, 8.849, 15.986], [1.352, 7.004, 6.45], [7.817, 1.752, 6.213], [5.42, 7.312, 5.363], [9.778, 3.491, 6.498], [10.339, 9.486, 10.341], [3.579, 0.453, 6.007], [8.171, 2.738, 12.535], [2.006, 3.444, 6.387], [3.274, 0.778, 10.998], [9.753, 10.49, 5.856], [1.272, 7.04, 8.084], [5.427, 5.104, 15.204], [5.799, 8.831, 5.929], [3.943, 1.75, 9.875], [2.869, 7.014, 5.902], [3.891, 7.664, 14.873], [7.788, 0.97, 8.979], [6.238, 1.427, 8.768], [0.658, 9.84, 6.352], [7.745, 4.242, 10.362], [2.009, 0.063, 5.797], [0.421, 6.084, 10.51], [0.725, 9.852, 7.961], [8.054, 0.418, 10.456], [6.928, 8.219, 13.996], [3.978, 0.544, 7.585], [3.627, 3.347, 6.21], [0.115, 5.041, 11.709], [2.163, 1.712, 11.785], [5.976, 8.555, 7.522], [4.214, 4.76, 5.611], [7.401, 4.099, 7.721], [10.477, 6.768, 15.157], [8.695, 9.3, 12.401], [0.686, 1.385, 9.67], [7.836, 4.187, 11.975], [1.344, 5.841, 9.178], [9.295, 10.281, 11.293], [4.041, 5.973, 11.941], [0.977, 10.282, 9.482], [1.037, 5.362, 13.01], [4.566, 9.791, 5.446], [4.319, 6.324, 6.106], [10.114, 1.008, 12.0], [4.301, 0.261, 12.094], [7.502, 4.023, 20.956], [10.09, 2.27, 22.054], [4.839, 9.272, 22.047], [1.036, 2.018, 16.06], [10.092, 9.269, 22.052], [8.943, 0.523, 22.48], [6.093, 5.771, 20.471], [3.372, 5.772, 20.667], [2.256, 4.023, 20.958], [3.623, 4.105, 15.982], [4.953, 3.459, 17.393], [9.332, 2.219, 18.646], [10.089, 5.768, 22.054], [6.133, 4.025, 22.431], [8.468, 1.731, 16.608], [2.534, 3.924, 18.889], [0.883, 7.525, 22.42], [4.648, 8.458, 17.202], [7.099, 9.194, 16.72], [2.256, 7.523, 20.951], [1.952, 7.651, 18.879], [8.942, 4.023, 22.482], [2.063, 8.756, 16.51], [0.882, 4.018, 22.428], [9.113, 5.177, 12.369], [7.448, 7.711, 18.902], [1.813, 5.728, 18.312], [0.412, 8.712, 15.219], [6.483, 2.776, 14.72], [7.505, 7.518, 20.952], [10.479, 5.603, 17.712], [3.369, 2.275, 20.67], [4.92, 0.604, 18.33], [0.446, 0.098, 16.361], [8.039, 3.791, 18.725], [0.844, 2.265, 20.472], [3.758, 2.127, 18.441], [8.623, 5.769, 20.66], [3.101, 5.762, 16.838], [6.09, 2.281, 20.471], [7.506, 0.523, 20.952], [3.369, 9.273, 20.659], [1.11, 9.522, 18.323], [6.132, 0.524, 22.419], [8.747, 10.23, 17.08], [8.872, 6.735, 17.937], [8.943, 7.515, 22.48], [10.006, 0.304, 18.65], [8.618, 2.274, 20.666], [3.692, 7.526, 22.478], [9.878, 8.434, 17.391], [4.84, 2.274, 22.057], [1.608, 4.067, 15.462], [2.253, 0.522, 20.953], [2.97, 2.183, 16.548], [3.692, 0.521, 22.478], [10.761, 2.88, 17.567], [0.841, 9.274, 20.467], [6.133, 7.523, 22.423], [6.006, 9.499, 18.401], [8.489, 2.123, 14.378], [3.692, 4.026, 22.488], [4.841, 5.773, 22.056], [10.459, 4.877, 14.753], [6.092, 9.268, 20.464], [7.609, 6.032, 16.689], [7.181, 0.431, 13.915], [7.557, 0.362, 18.753], [0.848, 5.768, 20.474], [2.289, 0.549, 18.808], [0.883, 0.518, 22.426], [8.615, 9.27, 20.67], [6.065, 7.319, 15.694], [4.974, 0.994, 13.956], [4.193, 3.305, 13.979], [10.458, 2.372, 14.426], [8.668, 4.068, 15.101], [0.297, 3.522, 11.21], [2.832, 5.582, 9.678], [9.078, 9.643, 14.95], [2.673, 7.044, 13.187], [7.07, 3.884, 16.789]]}, "notes_on_the_results": {"known_limit": "Where our DFT code holds a lanthanide's 4f shell in the core, it uses pslibrary's PAW files with an added f projector. That projector was set by agreement with VASP, so a repeat in VASP isn't wholly independent. "}, "run_times": ["melt and quench of 2 cells with the learned potential PET-MAD, 64 runs (154 atoms): 1,922 to 4,210 s each on 4 vCPUs (AMD EPYC, Intel Xeon).", "r²SCAN relaxation in VASP, 128 runs (154 atoms): 624 to 10,352 s each on 16 vCPUs (AMD EPYC, Intel Xeon).", "HSE06 single point in VASP, 4 runs (154 atoms): 999 to 1,909 s each on 16 vCPUs (AMD EPYC, Intel Xeon)."]}